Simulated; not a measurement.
{"formula": "Na2In2GeS6", "space_group": "Cc", "property": "electric field gradients and quadrupole couplings", "method": {"name": "r²SCAN+rVV10", "program": "dft", "known_error": "In our tests on 74 crystals, 83 quadrupole couplings of various elements lay typically 10% from the measured ones, and within 25% four times in five, though small ones can be far off."}, "notes": ["The gradients are for atoms at rest. Vzz is the tensor's principal value of largest size. A coupling is the size of eQVzz/h, for the isotope's tabulated quadrupole moment Q (Stone, IAEA, INDC(NDS)-0833, 2021). A site's number counts its element's sites in the structure's order.", "Spin–orbit coupling is left out, which can move the gradients at and beside In. In our tests it moved some heavy elements' by next to nothing, and Bi's in Bi₂Se₃ by over half.", "The remaining notes are on the crystal's structure and ground state.", "The gap in r²SCAN+rVV10 is typically 20 to 30% too narrow, by our tests."], "caution": "Some of these results are doubtful; see the notes after them.", "values": {"sites": {"Na1": {"Vzz_1e21_V_per_m2": -0.84, "asymmetry": 0.52, "isotope": "23Na", "quadrupole_coupling_size_MHz": 2.12, "highest_NQR_line_MHz": 1.11}, "Na2": {"Vzz_1e21_V_per_m2": 0.81, "asymmetry": 0.12, "isotope": "23Na", "quadrupole_coupling_size_MHz": 2.04, "highest_NQR_line_MHz": 1.02}, "In1": {"Vzz_1e21_V_per_m2": 6.26, "asymmetry": 0.95, "Vzz_axis": "at 89° to its shortest bond (to S)", "isotope": "115In", "quadrupole_coupling_size_MHz": 117, "highest_NQR_line_MHz": 18.0}, "In2": {"Vzz_1e21_V_per_m2": 6.39, "asymmetry": 0.09, "Vzz_axis": "at 78° to its shortest bond (to S)", "isotope": "115In", "quadrupole_coupling_size_MHz": 119, "highest_NQR_line_MHz": 19.9}, "Ge": {"Vzz_1e21_V_per_m2": 1.61, "asymmetry": 0.64, "isotope": "73Ge", "quadrupole_coupling_size_MHz": 7.62, "highest_NQR_line_MHz": 1.23}, "S1": {"Vzz_1e21_V_per_m2": -11.7, "asymmetry": 0.49, "isotope": "33S", "quadrupole_coupling_size_MHz": 19.6, "highest_NQR_line_MHz": 10.2}, "S2": {"Vzz_1e21_V_per_m2": -13.2, "asymmetry": 0.85, "isotope": "33S", "quadrupole_coupling_size_MHz": 22.1, "highest_NQR_line_MHz": 12.3}, "S3": {"Vzz_1e21_V_per_m2": -13.4, "asymmetry": 0.79, "isotope": "33S", "quadrupole_coupling_size_MHz": 22.5, "highest_NQR_line_MHz": 12.4}, "S4": {"Vzz_1e21_V_per_m2": -13.2, "asymmetry": 0.81, "isotope": "33S", "quadrupole_coupling_size_MHz": 22.1, "highest_NQR_line_MHz": 12.2}, "S5": {"Vzz_1e21_V_per_m2": -11.4, "asymmetry": 0.72, "isotope": "33S", "quadrupole_coupling_size_MHz": 19.2, "highest_NQR_line_MHz": 10.4}, "S6": {"Vzz_1e21_V_per_m2": -12.9, "asymmetry": 0.96, "isotope": "33S", "quadrupole_coupling_size_MHz": 21.7, "highest_NQR_line_MHz": 12.4}}}, "structure": {"cell": {"a": 12.164, "b": 7.771, "c": 12.294, "beta": 109.05}, "sites": [["Na", "4a", 0, 0.0754, 0], ["Na", "4a", 0.2203, 0.3023, 0.6684], ["In", "4a", 0.0396, 0.4184, 0.3131], ["In", "4a", 0.3543, 0.0649, 0.0073], ["Ge", "4a", 0.2927, 0.2241, 0.2538], ["S", "4a", 0.02, 0.2758, 0.4832], ["S", "4a", 0.2156, 0.0022, 0.8099], ["S", "4a", 0.2173, 0.2526, 0.0655], ["S", "4a", 0.251, 0.4558, 0.3399], ["S", "4a", 0.4169, 0.1965, 0.626], ["S", "4a", 0.4843, 0.2294, 0.3021]], "relaxed_in": "r²SCAN+rVV10", "starting_structure": "a measured one from the Crystallography Open Database"}, "ground_state": {"method": "r²SCAN+rVV10", "program": "dft", "energy_above_hull_meV_per_atom": 9, "magnetic_order": "none"}, "notes_on_the_results": {"notes": ["By Löwdin's projections, In1's p orbital along the axis of Vzz holds 0.48 electrons, and the two across it 0.52 each on average; In2's p orbital along the axis of Vzz holds 0.47 electrons, and the two across it 0.52 each on average. These counts move charge from anions to cations, so they compare only between sites with like neighbours, and to about 0.03 electron. In our tests an imbalance of under 0.2 electron followed the gradient poorly.", "Where the asymmetry is near 1, Vzz's sign and axis say little."]}, "run_times": {"this_property": ["r²SCAN+rVV10 single point with electric field gradients (22 atoms, 75 k-points): 26 s on 16 vCPUs (AMD EPYC).", "r²SCAN+rVV10 single point (22 atoms, 75 k-points): 41 s on 16 vCPUs (AMD EPYC).", "Together these used 18 vCPU-minutes."]}}